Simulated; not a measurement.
{"film": "amorphous Ga–Zn oxide (Ga:Zn = 1:1)", "defect": "one added H", "series": "Added H atoms in amorphous Ga–Zn oxide (Ga:Zn = 1:1), from site to site", "method": "Plane-wave PAW DFT in our DFT code, at the one k-point (¼, ¼, ¼) and at the film's own fixed lattice. r²SCAN found the structures, with the middle of a smooth cutoff at 330 eV in the searches and then at 540 eV. HSE06, DD-PBE0 and HISS are single points at those structures, at 510 eV. DD-PBE0 has 1/ε∞ = 0.306 of exact exchange, by the film's calculated ε∞, and HISS is a double range-separated hybrid. An even number of electrons was relaxed without spin, and then tested for a lower magnetic state in r²SCAN, but in the hybrids only at saddles with a narrow gap. \"HSE06, relaxed\" is no single point, but has each structure converged again in HSE06. At each charge DFT relaxed starting structures about the site, and for a full shell that stayed there a learned potential proposed more. The lowest form at the site was taken, which needn't be the lowest in the cell. Where hops were searched, it then settled, step by step, into any lower minimum that it reaches with its electrons kept, either over less than 0.2 eV or, if that minimum is no hop away, by a way no higher than its lowest hop. Values are for the settled form unless they say otherwise. H was searched throughout one sphere, of radius 3.5 Å about an O, so its forms lie at different places. At +1 it's a hydroxyl. At −1 it was searched as H⁻ on metal, and separately as a hydroxyl beside two electrons that metals trap within 4.2 Å of the H, and a level takes the lower of those in each method unless it says otherwise. That second search mostly began by drawing two metals together as the O between them made way. It had no learned potential, hops or settling, so how fast its form arises is unknown, and charge 0 wasn't started from it. A formation energy has the Fermi level at the conduction edge, counts O from ½O₂ and H from ½H₂ at rest, and has Kumagai and Oba's correction for a charge's images. A level (q/q′) is the Fermi level at which those charges tie. Levels are counted from the same method's conduction edge in the perfect cell, with its atoms at rest, so a negative one is in the gap and a positive one in the band. That edge is at Γ, from a 2×2×2 mesh. Electrons that spread over more than a quarter of the atoms are the band's, and give no value. Atoms' shares and charges, lengths and harmonic wavenumbers are r²SCAN's. A free energy adds the ideal gas and three modes for each atom that comes or goes, and no other change in the film's vibrations or edges. To see whether the glass itself had relaxed, each full shell's form was undone, with any missing O put back in the best of up to 25 holes. A form one hop away wasn't, and may include such a gain. It's the end of one of the lowest few hops, and others may end lower. In, Ga and Zn count as bonded to O within 2.65, 2.35 and 2.5 Å, and to H within 2.45, 2.2 and 2.25. A bond to O is broken or made if it passes that by 0.15 Å on both sides. Coordinates are in Å from the O, the vacant site, the H or the middle of two H.", "film's_making": "The film is modelled by 8 cubic, periodic and stoichiometric cells of 162 atoms, with no surface and no hydrogen of their own. A learned potential cooled each from a melt, at 10 K/ps from 1,900 to 700 K, at no pressure. r²SCAN relaxed the cells to zero pressure, though a cube keeps a shear stress of about 1 GPa, and aged them: it put a vacancy (neutral, and +2) or a proton at each O, or a hydride beside each metal atom, relaxed, undid that and relaxed again, and kept any form that was over 0.04 eV lower with no O–O or metal–metal bond. A wider search can still find lower ones. A sputtered or ALD film isn't made so, and its structure may differ.", "known_errors": "At 34 sites r²SCAN's search was repeated with twice the effort and another seed. Of their 60 forms, 49 kept their energy within 0.05 eV. Seven came out lower, by up to 0.4 eV (about 30% of r²SCAN's gap), and four higher, by up to 0.75. Forms in five compositions were relaxed again in cells eight times as large, in r²SCAN at the lower cutoff and with no new search. Some bare vacancies then gave their electrons to the band, and fell by 0.4 to 1.5 eV (30% of r²SCAN's gap or more), so the small cell can hold forms that a film wouldn't. They were all three neutral ones whose filled level lay within 0.3 eV of the conduction edge, three of 13 from there to 0.7, and seven of nine at +1 within 0.6, but none of 13 deeper forms. With electrons kept at the defect, 39 levels moved by 0.05 eV (root mean square; 4% of that gap), and 81 formation energies by 0.06, but 20 others, in which more than five atoms move over 0.5 Å, by 0.18 (15%). At the same structures, 16 r²SCAN levels differed in VASP by 0.04 eV, and 40 formation energies by 0.07 (root mean squares; 3 and 5% of the gap). From each method's conduction edge, 29 levels lay on average 0.57 eV higher in r²SCAN than in the RPA with G₀W₀'s edge, and 0.40 higher in HSE06 (19 and 14% of G₀W₀'s gap). DD-PBE0's and HISS's differed from the RPA's by 2 and 5% of it (root mean squares), though their gaps are 17% wider. Those tests were made before the hydroxyl was searched at −1. With about twice the starts its energy stayed within 0.05 eV at 17 of 24 sites, fell at six, by up to 0.3 eV (about 25% of r²SCAN's gap), and rose at one, by 0.4. A site then also starts from the whole cell's other minima, which lowered about one in eight, by a median of 0.3 eV and up to 1.2. Others may be missed by as much. In cells eight times as large, 20 forms with two electrons trapped beside one H were relaxed again too. Five of the nine whose filled level lay over r²SCAN's conduction edge or within 0.3 eV of it gave them to the band, but none of 11 deeper ones. With their electrons kept, their levels moved by 0.05 eV (root mean square; 3% of r²SCAN's gap). With the hydroxyl, 13 r²SCAN levels differed in VASP by 0.02 eV (2% of the gap), and 11 lay on average 0.57 eV over the RPA's, HSE06's 0.36 over, DD-PBE0's 0.04 under and HISS's 0.06 over (19, 12, 1 and 2% of G₀W₀'s gap). The correction for images puts its whole charge at the H, which by a model of two point charges lowers its level by about 0.02 eV.", "lab_check": "We found no measured thermodynamic level or formation energy of this defect in an amorphous film, so those and their trends with composition are unchecked. r²SCAN and HSE06 make H a shallow donor in crystalline ZnO, In₂O₃ and β-Ga₂O₃, as H or muonium is observed to be, while DD-PBE0 and HISS put its (+1/−1) level 0.3 eV under β-Ga₂O₃'s conduction edge. In dense amorphous InGaZnO₄ each method makes the lowest H⁺ stabler than the lowest H⁻ up to the conduction edge, in all eight cells, and in HSE06 no neutral atom was stable at any of 58 sites, as measured carriers and muons imply. A hydroxyl beside two trapped electrons, which was searched after that check, is stabler than the cell's lowest H⁺ at the edge in one of them in DD-PBE0 and HISS, and in none in r²SCAN or HSE06. With no bar set, H⁻'s filled level there (at the 50 or so sites where it stood out from the valence band) was on average 27% shallower in HSE06 than a measured state that grows with H but may be OH's, and 3 to 6% deeper in HISS and DD-PBE0. Five of hydrogen's harmonic wavenumbers in crystalline ZnO and In₂O₃ were 5.3% from measured ones in r²SCAN (root mean square, with the stretches' anharmonicity taken out), which just misses our bar of 5%. HSE06's gap of amorphous InGaZnO₄ is 21% under measured ones, and DD-PBE0's and HISS's are 8 to 9% over.", "cell": {"atoms": "Ga36 Zn36 O90", "side_Å": 12.69, "film's_density_g/cm³": 5.17}, "site": "cell 7, site 87, an O that was chosen at random, apart from its cell's others", "cell's_gap_eV": {"r²SCAN": 1.85, "HSE06": 3.09, "DD-PBE0": 4.35, "HISS": 3.98, "HSE06, relaxed": 3.12}, "calculated_static_permittivity_in_the_correction": 10.8, "charges": [{"charge": "+1", "starting_structures": "56, of which 11 went to another place or bonding", "hydrogen_is": "a hydroxyl", "hydrogen": [{"nearest_O_Å": 0.966, "next_O_Å": 2.74, "between_those_O_Å": 2.95, "nearest_O's_metals": "Ga at 1.88 Å (4 O), Zn at 2.00 Å (5 O)", "Bader_charge_e": 0.58}], "from_the_chosen_site_Å": 3.37, "film's_change": {"furthest_move": "Ga by 0.98 Å", "move_over_0.5_Å": "1 Ga", "bonds_broken": "1 Ga–O", "bonds_made": "1 Ga–O and 1 Zn–O"}, "atoms_within_3.5_Å_xyz": "H 0.00 0.00 0.00; O 0.68 0.47 0.50; Ga 1.30 -0.56 1.95; Zn 2.13 0.87 -0.83; O 1.77 -0.85 -1.90; O -1.97 -0.93 1.84; O -2.57 1.25 -0.29; Ga -2.54 0.77 1.46; Zn -2.25 0.43 -2.03; O -1.07 -0.70 -2.90; O 1.33 -2.34 1.80; O -1.27 -2.98 -0.33; O -1.42 2.05 2.30; O 1.53 2.04 -2.28", "H's_wavenumbers_cm⁻¹": [3759, 927, 547], "formation_energy_eV": {"r²SCAN": -0.04, "HSE06": 0.26, "DD-PBE0": 0.79, "HISS": 0.65, "HSE06, relaxed": 0.28}, "of_which_the_images'_correction_in_r²SCAN_eV": 0.13, "a_lower_form_one_hop_away": {"hop": "the proton moves to another O", "barrier_in_r²SCAN_eV": 0.78, "formation_energy_eV": {"r²SCAN": -0.14, "HSE06": 0.14, "DD-PBE0": 0.62, "HISS": 0.4, "HSE06, relaxed": 0.15}}, "to_add_for_a_free_energy_eV": {"for its H, against 0.05 bar of H₂": {"100 °C": 0.44, "250 °C": 0.56}}}, {"charge": "0", "searched_without": "any start from the hydroxyl beside trapped electrons, which with one electron may be a form too, and the lowest", "starting_structures": "2, of which 1 trapped their charge elsewhere in the film and 1 gave electrons to the conduction band", "no_form": "r²SCAN found none here, and the hybrids weren't tried."}, {"charge": "−1", "searched_as": "H⁻ on metal", "starting_structures": "45, of which 12 went to another place or bonding", "hydrogen_is": "H on metal", "hydrogen": [{"nearest_O_Å": 2.669, "its_metals": "Ga at 1.60 Å (3 O), Zn at 1.75 Å (3 O)", "Bader_charge_e": -0.46}], "from_the_chosen_site_Å": 3.22, "film's_change": {"furthest_move": "O by 1.87 Å", "move_over_0.5_Å": "2 O", "bonds_broken": "1 Ga–O and 1 Zn–O", "bonds_made": "1 Zn–O"}, "atoms_within_3.5_Å_xyz": "H 0.00 0.00 0.00; Ga -0.08 0.74 -1.41; Zn -0.55 -1.38 0.91; O 0.16 2.25 1.42; O -0.71 -0.36 2.56; O 0.54 -2.62 0.06; Zn 1.88 1.40 1.32; Ga -1.28 1.35 1.98; O 1.72 0.89 -1.92; O -1.01 -0.35 -2.54; O -0.57 2.47 -1.23; O 2.78 -0.06 0.65; O -2.63 1.01 0.77; Ga 2.98 -0.19 -1.13; O -2.33 -2.07 0.78", "H's_wavenumbers_cm⁻¹": [1913, 849, 626], "formation_energy_eV": {"r²SCAN": 0.7, "HSE06": 0.46, "DD-PBE0": -0.11, "HISS": 0.01, "HSE06, relaxed": 0.45}, "of_which_the_images'_correction_in_r²SCAN_eV": 0.1, "to_add_for_a_free_energy_eV": {"for its H, against 0.05 bar of H₂": {"100 °C": 0.32}}}, {"charge": "−1", "searched_as": "a hydroxyl beside two trapped electrons", "starting_structures": "83, of which 29 went to another place or bonding, 7 gave electrons to the conduction band and 3 trapped their charge elsewhere in the film", "hydrogen_is": "a hydroxyl", "hydrogen": [{"nearest_O_Å": 0.972, "next_O_Å": 2.34, "between_those_O_Å": 3.29, "nearest_O's_metals": "Ga at 1.93 Å (5 O), Zn at 1.98 Å (4 O), Zn at 2.31 Å (5 O)", "Bader_charge_e": 0.58}], "trapped_electrons": {"of_the_highest_filled_level": "Ga with 3 O has 21% (and gains 0.73 e), Zn with 3 O has 18% (and gains 0.43 e)", "closest_of_those_metals": "Ga–Zn at 2.40 Å, against 3.25 in the perfect film"}, "from_the_chosen_site_Å": 2.34, "film's_change": {"furthest_move": "O by 1.94 Å", "move_over_0.5_Å": "3 O and 2 Zn", "bonds_broken": "1 Ga–O and 3 Zn–O", "bonds_made": "2 Zn–O"}, "atoms_within_3.5_Å_xyz": "H 0.00 0.00 0.00; O -0.20 0.94 0.16; O 0.02 -2.33 -0.14; Zn 1.55 1.74 -0.34; Ga -1.02 0.99 1.90; Zn -1.57 -1.74 0.71; O -0.64 -0.81 2.22; O -2.56 -0.02 0.54; Zn -2.14 1.11 -1.08; O 1.77 0.60 -1.93; Ga 0.16 -2.51 -1.94; O -1.11 -1.47 -2.72; Zn 1.88 0.29 2.73; O -0.94 1.71 -2.70; O 2.48 1.73 1.40", "H's_wavenumbers_cm⁻¹": [3620, 1006, 762], "trapped_electrons'_Kohn–Sham_level_eV": {"r²SCAN": -0.79, "HSE06": -1.55, "DD-PBE0": -2.67, "HISS": -2.15, "HSE06, relaxed": -1.53}, "formation_energy_eV": {"r²SCAN": 0.92, "HSE06": 0.69, "DD-PBE0": 0.18, "HISS": 0.43, "HSE06, relaxed": 0.67}, "of_which_the_images'_correction_in_r²SCAN_eV": 0.13, "relaxed_at_+1,_in_r²SCAN_at_the_lower_cutoff": {"over_the_form_given_at_+1_eV": 0.7, "film's_furthest_atom_from_its_first_place_Å": 1.77}}], "level_(+1/−1)_from_the_conduction_edge_eV": {"r²SCAN": 0.37, "HSE06": 0.1, "DD-PBE0": -0.45, "HISS": -0.32, "HSE06, relaxed": 0.08}, "that_level_with_each_form_at_−1_eV": {"searched as H⁻ on metal": {"r²SCAN": 0.37, "HSE06": 0.1, "DD-PBE0": -0.45, "HISS": -0.32, "HSE06, relaxed": 0.08}, "searched as a hydroxyl beside two trapped electrons": {"r²SCAN": 0.48, "HSE06": 0.22, "DD-PBE0": -0.3, "HISS": -0.11, "HSE06, relaxed": 0.19}}, "that_level_with_the_lower_forms_one_hop_away_eV": {"r²SCAN": 0.42, "HSE06": 0.16, "DD-PBE0": -0.37, "HISS": -0.19, "HSE06, relaxed": 0.15}, "stable_charge_at_the_conduction_edge,_before_any_hop": {"r²SCAN": "+1", "HSE06": "+1", "DD-PBE0": "−1", "HISS": "−1", "HSE06, relaxed": "+1"}, "those_methods_agree_on_it": false, "notes": ["In the first form at −1, the film doesn't go back once the defect is undone, but in r²SCAN stays 0.54 eV over where it began.", "In the second form at −1, the film doesn't go back once the defect is undone, but in r²SCAN stays 0.54 eV over where it began."], "note_on_the_runs": "A run of rough relaxations has up to four, with the time of all and the steps of the longest.", "run_times": ["rough r²SCAN relaxations of a search, in our DFT code, 55 runs (162 to 163 atoms): 76 to 2,876 s each on 4 vCPUs (AMD EPYC, Intel Xeon).", "relaxations with a learned potential, and not DFT, 2 runs (163 atoms): 6 s each on one shared H100.", "r²SCAN relaxation and single point, in our DFT code, 5 runs (162 to 163 atoms): 213 to 549 s each on 8 vCPUs (AMD EPYC, Intel Xeon).", "single points in HSE06, DD-PBE0, HISS, with the search for lower states, in our DFT code, 3 runs (163 atoms): 50 to 51 s each on one H100.", "HSE06 relaxation and single point, in our DFT code, 3 runs (163 atoms): 21 to 37 s each on one H100.", "r²SCAN force constants by finite differences, in our DFT code, 3 runs (163 atoms): 232 to 783 s each on 8 vCPUs (AMD EPYC, Intel Xeon).", "the molecule H₂ in each method, in our DFT code (2 atoms): 50 s on one H200.", "rough r²SCAN relaxations of a search, in our DFT code (162 atoms): 8 s on one H200.", "r²SCAN relaxation and single point, in our DFT code (162 atoms): 11 s on one H200.", "single points in HSE06, DD-PBE0, HISS, with the search for lower states, in our DFT code (162 atoms): 34 s on one H200.", "HSE06 relaxation and single point, in our DFT code (162 atoms): 17 s on one H200.", "single points in r²SCAN, HSE06, DD-PBE0, HISS, with the search for lower states, in our DFT code (162 atoms): 113 s on one H200.", "single points in HSE06, with the search for lower states, in our DFT code (162 atoms): 30 s on one H200."]}